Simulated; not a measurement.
{"formula": "LaMnIn4", "space_group": "Pmma", "property": "relaxed structure and formation energy", "method": {"name": "r²SCAN", "program": "dft", "known_error": "On magnetic metals in our tests, it missed measured formation enthalpies by 0.08 eV per atom and volumes by 2% on average. Its competing phases and elements may have used any of our builds. Put on one zero, their energies agreed within 0.13 meV per atom in nine of ten, but about one magnetic run in fifty ended in another state."}, "notes": ["The hull is built from a list of measured and predicted phases of these elements, in the same method. Most of those were relaxed by a learned potential and then loosely by DFT, which in a few left the potential's cell as it was.", "In our tests the cohesive energies of 22 transition metals missed by 0.4 eV per atom on average, and a compound carries its elements' errors in proportion.", "The states at the Fermi level are averaged over about 0.1 eV.", "A label such as In1 counts that element's sites, in the structure's order.", "r²SCAN can give a metal moments that are too large, or that the real one lacks, and can choose the wrong order."], "values": {"formation_energy_eV_per_atom": -0.34, "energy_above_hull_meV_per_atom": 75, "cohesive_energy_eV_per_atom": 3.13, "band_gap_eV": 0.0, "states_at_fermi_level_per_eV_per_atom": 0.33, "unenhanced_sommerfeld_coefficient_mJ_per_K2_per_mol_of_atoms": 0.78, "density_g_per_cm3": 7.38, "volume_Å3_per_atom": 24.51, "magnetic_order": "antiferromagnetic", "kind_of_order_is_decided_in_this_method": true, "net_moment_μB_per_formula_unit": 0.0, "dimensions_of_bonding": 3, "is_polar": false, "nearest_neighbours_Å": {"Mn–In": 2.67, "La–Mn": 3.19}, "neighbours": {"La": "1 Mn at 3.19 Å and 12 In at 3.34 to 3.60 Å", "Mn": "8 In (2 at 2.67, 4 at 2.87 and 2 at 3.02 Å) and 1 La at 3.19 Å", "In1": "2 Mn at 2.67 Å (180° apart), 8 In (4 at 3.13 and 4 at 3.38 Å) and 2 La at 3.57 Å [cuboctahedron]", "In2": "2 Mn at 3.02 Å, 8 In (4 at 3.13, 2 at 3.26 and 2 at 3.39 Å) and 2 La at 3.34 Å [distorted cuboctahedron]", "In3": "2 Mn at 2.87 Å, 6 In at 2.97 to 3.39 Å and 4 La (2 at 3.54 and 2 at 3.60 Å)"}, "lowest_mixture_of_other_formulas": [{"formula": "LaMnIn5", "space_group": "P4/mmm", "share_of_atoms": 0.467, "formation_energy_eV_per_atom": -0.367, "structure_is_by_analogy": true}, {"formula": "LaIn3", "space_group": "P6_3/mmc", "share_of_atoms": 0.4, "formation_energy_eV_per_atom": -0.598, "structure_is_by_analogy": true}, {"formula": "Mn3In", "space_group": "P6_3/mmc", "share_of_atoms": 0.133, "formation_energy_eV_per_atom": -0.032, "structure_is_by_analogy": true}], "energy_above_that_mixture_meV_per_atom": 75}, "structure": {"cell": {"a": 8.526, "b": 4.508, "c": 7.653}, "sites": [["La", "2e", 0.25, 0, 0.3743], ["Mn", "2e", 0.25, 0, 0.7907], ["In", "2a", 0, 0, 0], ["In", "2f", 0.25, 0.5, 0.0527], ["In", "4j", 0.0668, 0.5, 0.6793]], "relaxed_in": "r²SCAN", "before_relaxation": {"source": "a guess, made by putting other elements into a structure that a learned potential had relaxed, and scaling its cell", "space_group": "Pmma", "cell": {"a": 8.45, "b": 4.466, "c": 7.719}, "sites": [["La", "2e", 0.25, 0, 0.3853], ["Mn", "2e", 0.25, 0, 0.8135], ["In", "2a", 0, 0, 0], ["In", "2f", 0.25, 0.5, 0.04], ["In", "4j", 0.0715, 0.5, 0.7076]]}}, "notes_on_the_results": {"notes": ["DFT reaches this structure both by itself and after a learned potential has taken the relaxation's first steps. No distortion of lower symmetry was looked for, except any that an order of spins or orbitals brings, so the crystal may be unstable against one.", "The formation energy is relative to double hcp La, antiferromagnetic δ-Mn (lower in r²SCAN than its usual form) and tetragonal In.", "Another structure of this formula, one built by analogy with a form of LaNiIn₄, in space group Cmcm, lies 40 meV per atom below the crystal. That structure has a formation energy of −0.381 eV per atom and 24.7 Å³ per atom, and is listed with 12 atoms in its primitive cell. On its own mesh of k-points, that structure's gap is zero in r²SCAN."]}, "run_times": {"relaxation_and_ground_state": ["The learned potential PET-OMat, first guess at the structure, which DFT may not use (12 atoms): 9 s on 4 vCPUs (AMD EPYC).", "r²SCAN single point, 7 runs (12 atoms, spin-polarised): from 17 s (45 k-points) to 45 s (108 k-points, light settings) on 4 vCPUs (AMD EPYC), summing to 3.1 min.", "r²SCAN single point, 10 runs (spin-polarised): from 12 s (24 atoms, 54 k-points, light settings) to 34 s (12 atoms, 320 k-points) on 16 vCPUs (AMD EPYC), summing to 2.8 min.", "r²SCAN relaxation, 4 runs (12 atoms, spin-polarised): from 17 s (54 k-points, 5 steps) to 33 s (320 k-points, 4 steps) on 16 vCPUs (AMD EPYC), summing to 1.9 min.", "r²SCAN single point with band energies (12 atoms, 320 k-points, bands at 170 k-points, spin-polarised): 65 s on 16 vCPUs (AMD EPYC).", "Together these used 1.7 vCPU-hours."]}}